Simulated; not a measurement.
{"formula": "LaCo6Zn6", "space_group": "Immm", "property": "electric field gradients and quadrupole couplings", "method": {"name": "r²SCAN", "program": "dft", "known_error": "In our tests on 74 crystals, none a known magnet or with a U, 83 quadrupole couplings lay typically 10% from the measured ones, but small ones can be far off, and in four salts with nearly degenerate d orbitals Fe's Mössbauer splittings were mostly 1.6 to 3 times too large."}, "notes": ["The gradients are for atoms at rest. Vzz is the tensor's principal value of largest size. A coupling is the size of eQVzz/h, for the isotope's tabulated quadrupole moment Q (Stone, IAEA, INDC(NDS)-0833, 2021). A site's number counts its element's sites in the structure's order.", "The gradients are those of the magnetic state, whose order, uneven filling of the orbitals or slight distortion can give a site a gradient or an asymmetry that the structure's symmetry forbids. Where it makes a site's atoms differ, the largest is given. An NQR line leaves out the hyperfine field of that order, which would split it.", "The remaining notes are on the crystal's structure and ground state.", "r²SCAN puts the magnetic metals Cr, Fe and Co too low in energy beside many of their compounds, so one that has been made can seem unstable, most of all where that element is among its competing phases.", "r²SCAN can give a metal moments that are too large, or that the real one lacks, and can choose the wrong order."], "caution": "Some of these results are doubtful; see the notes after them.", "values": {"sites": {"La": {"Vzz_1e21_V_per_m2": 5.93, "asymmetry": 0.97, "isotope": "139La", "quadrupole_coupling_size_MHz": 29.5, "highest_NQR_line_MHz": 5.68}, "Co1": {"Vzz_1e21_V_per_m2": -1.31, "asymmetry": 0.02, "Vzz_axis": "along a", "isotope": "59Co", "quadrupole_coupling_size_MHz": 13.3, "highest_NQR_line_MHz": 2.85}, "Co2": {"Vzz_1e21_V_per_m2": -1.37, "asymmetry": 0.97, "Vzz_axis": "at 58° to its shortest bond (to Co)", "isotope": "59Co", "quadrupole_coupling_size_MHz": 13.9, "highest_NQR_line_MHz": 2.67}, "Zn1": {"Vzz_1e21_V_per_m2": 7.19, "asymmetry": 0.25, "isotope": "67Zn", "quadrupole_coupling_size_MHz": 21.2, "highest_NQR_line_MHz": 6.29}, "Zn2": {"Vzz_1e21_V_per_m2": -7.6, "asymmetry": 0.15, "isotope": "67Zn", "quadrupole_coupling_size_MHz": 22.4, "highest_NQR_line_MHz": 6.7}, "Zn3": {"Vzz_1e21_V_per_m2": -9.15, "asymmetry": 0.26, "isotope": "67Zn", "quadrupole_coupling_size_MHz": 27.0, "highest_NQR_line_MHz": 8.0}}}, "structure": {"cell": {"a": 4.881, "b": 8.675, "c": 8.584}, "sites": [["La", "2a", 0, 0, 0], ["Co", "4h", 0, 0.2579, 0.5], ["Co", "8k", 0.25, 0.25, 0.25], ["Zn", "4g", 0, 0.3421, 0], ["Zn", "4i", 0, 0, 0.3536], ["Zn", "4j", 0.5, 0, 0.2166]], "relaxed_in": "r²SCAN", "starting_structure": "a guess, made by putting other elements into a known structure and scaling its cell"}, "ground_state": {"method": "r²SCAN", "program": "dft", "energy_above_hull_meV_per_atom": 66, "magnetic_order": "ferromagnetic"}, "notes_on_the_results": {"notes": ["By Löwdin's projections, Co1's d orbitals hold 7.86 electrons, and dxy + dx²−y² − (dxz + dyz)/2 − dz² is −0.09, with z along the axis of Vzz; Co2's d orbitals hold 7.89 electrons, and dxy + dx²−y² − (dxz + dyz)/2 − dz² is −0.11, with z along the axis of Vzz. These counts move charge from anions to cations, so they compare only between sites with like neighbours, and to about 0.03 electron. A positive imbalance makes Vzz more positive, but uneven p orbitals, which aren't counted, often outweigh it.", "At La, Zn1, Zn2 and Zn3, a coarser mesh of k-points may change the gradient by up to a quarter, or by 0.04 × 10²¹ V/m² where it is small.", "Where the asymmetry is near 1, Vzz's sign and axis say little."]}, "run_times": {"this_property": ["r²SCAN single point with electric field gradients, 2 runs (13 atoms, spin-polarised): 65 s (500 k-points) and 2.5 min (1,215 k-points) on 16 vCPUs (Intel Xeon).", "r²SCAN single point (13 atoms, 500 k-points, spin-polarised): 92 s on 16 vCPUs (Intel Xeon).", "Together these used 82 vCPU-minutes."]}}